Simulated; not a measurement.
{"formula": "MnAsS", "space_group": "P2_1/c", "property": "magnetic ground state among collinear orders", "method": {"name": "r²SCAN", "program": "dft", "known_error": "On metals of V to Ni other than oxides and halides in our tests, it told rightly whether a magnet has a net moment or is an antiferromagnet in 82 of 96, made strong magnets' net moments 14% too large on average, and gave moments to 13 of 22 that have no magnetic order. Its competing phases and elements may have used any of our builds. Put on one zero, their energies agreed within 0.13 meV per atom in nine of ten, but about one magnetic run in fifty ended in another state."}, "notes": ["The moments are spins alone, and a site's is that within a sphere whose radius is about 0.4 of its atom's shortest bond.", "Plain r²SCAN's moments in the antiferromagnetic metals that we tested were about right where the measured ones are large, but 1 to 2 μB too high where those are about 2 μB or less. Plain r²SCAN also gives moments, small or large, to many metals that have no magnetic order.", "r²SCAN's large moments on Mn made several metals' volumes over 5% too large in our tests."], "caution": "Some of these results are doubtful; see the notes after them.", "structure": {"cell": {"a": 6.141, "b": 6.208, "c": 6.192, "beta": 105.3}, "sites": [["Mn", "4e", 0.2292, 0.0093, 0.2341], ["As", "4e", 0.3489, 0.6199, 0.1482], ["S", "4e", 0.1636, 0.1068, 0.8313]], "relaxed_in": "r²SCAN", "starting_structure": "a calculated one from the Alexandria database"}, "values": {"magnetic_order": "antiferromagnetic", "kind_of_order_is_decided_in_this_method": false, "net_moment_μB_per_formula_unit": 0.0, "site_moments_μB": {"Mn": [3.83, -3.83], "As": [0.13, -0.13]}, "list_of_orders": [{"order": "parallel spins", "energy_meV_per_magnetic_atom": 0}, {"order": "the ground state's order (spins opposed in all of the Mn–Mn pairs at 3.65 Å, none at 3.98 Å, all at 4.26 Å and none at 4.29 Å)", "energy_meV_per_magnetic_atom": 13.5}, {"order": "spins opposed in all of the Mn–Mn pairs at 3.65 Å, all at 3.98 Å, all at 4.26 Å and none at 4.29 Å", "energy_meV_per_magnetic_atom": 103}, {"order": "spins opposed in all of the Mn–Mn pairs at 3.65 Å, all at 3.98 Å, none at 4.26 Å and all at 4.29 Å", "energy_meV_per_magnetic_atom": 111}]}, "ground_state": {"method": "r²SCAN", "program": "dft", "energy_above_hull_meV_per_atom": 231}, "notes_on_the_results": {"notes": ["By their coarse meshes of k-points, the list's energies can be several meV off.", "Another structure of this formula, one built by analogy with a form of CoAsS, in space group Pca2_1, lies 22 meV per atom below the crystal.", "The magnetic order is undecided, since the lowest states are too close to rank with confidence. One of them has a net moment of 4.0 μB per formula unit, and the values are for another. Spins are opposed in all of the Mn–Mn pairs at 3.47 Å and in none at 4.02 Å. The spins form (100) layers 2.7 to 3.2 Å apart, two up and two down.", "This is the lowest state found from 32 collinear starts. The list's distances and energies, per Mn, are from rougher runs with fewer k-points, on one structure close to the final one. With the two compared states relaxed and with the full k-points, this state lies 0.8 meV per Mn below parallel spins. The list leaves out further states, from +112 up.", "This order ends lower than in the list, after a relaxation that strains the crystal by up to 2.2% and shifts atoms by up to 0.06 Å."]}}